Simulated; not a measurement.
{"material": "amorphous SiO₂/largely crystalline HfO₂ with an oxide layer of 50% Nd and 50% Sc, at 3.6×10¹⁴ cations/cm²", "family": "thinner and thicker dipole layers between amorphous silica and largely crystalline hafnia", "design": {"dopant": "Sc", "codopant": "Nd", "share": 50, "cations": 4}, "added_cations_1e14_per_cm2": {"Nd": 1.81, "Sc": 1.81}, "method": "Learned potentials made this structure. NEP89 quenched the two films, and PET-MAD relaxed them, and then, with every mass set to 25 u, melted the middle of the stack at 5000 K, held it at 3200 K for 4.5 ps, cooled it to 1400 K in 9 ps and then to 100 K, and relaxed it. r²SCAN in our DFT code at 500 eV (PAW, Γ point, dipole correction) then relaxed it for up to 12 steps, towards 0.12 eV/Å. Atoms tagged 0 stayed where the potentials put them, and those tagged 2 moved as one body. The undoped stacks' and crystalline oxides' values were calculated beforehand in our DFT code, with the same PAW files. A threshold shift is the vacuum step of a blank, which is the same stack with a layer of HfO₂, less this stack's. The learned potential is poor for open 4f shells, so it melted La in place of Nd, and only the DFT relaxation tells the two apart. There Nd is trivalent, with its 4f electrons held in the core, so their levels are left out of the gap. The blank's layer has as many cations as this one. What HSE06 adds to the blank is taken from a blank with eight. No cell was tested for whether bonds still join the silica to the hafnia.", "check_against_measurements": "At this dose the method failed its check. With La, Al and Y, mean shifts from the blank were 0.165 V off, where predicting no shift gives 0.166, though the three came out in the measured order. From the stack with no layer, which wasn't the check's zero, they were 0.05 V off. The measured values were interpolated or scaled from other doses, and the other elements and quantities are unchecked at this one. No measured shift was compared for Nd. Measured with Sc alone, in other stacks: −0.05 V for a whole film of its oxide, with fixed charge taken out (Adachi et al., ECS Transactions 11(4), 157, 2007).", "limits": "There is no silicon channel, gate metal or fixed charge, and the layer was put at the interface by hand. The potentials have no explicit long-range electrostatics. PET-MAD's energies favour large dipoles more than r²SCAN's do, so it probably exaggerates differences between layers. The slab's free faces can set its gap. The melt's height is fixed by an assumed volume for each oxide, which the added thickness mostly repeats.", "note": "This is one small glass. Its step scatters from glass to glass by 0.6 to 1.2 V, depending on the layer, so only the mean of many is a prediction. A state's shares are as our DFT code divides it among the atoms, and another division would give other shares.", "caution": "Some of these results are doubtful; see the notes after them.", "zero_of_the_shifts": "The blank only adds HfO₂ to HfO₂, which should shift nothing, yet its vacuum step lies 0.21 ± 0.05 V from that of the stack with no layer, for an unknown cause. So the zero of these shifts is unsure by about that much, and those from the blank were mostly more negative than the measured ones.", "threshold_shift_of_all_cells_V": {"mean": -0.239, "standard_error": 0.07, "cells": 127, "mean_from_the_stack_with_no_layer": -0.028}, "r2SCAN": {"vacuum_step_hafnia_less_silica_eV": -1.748, "slab_gap_eV": 4.209, "highest_filled_state_shares": {"O": 0.94, "Si": 0.02, "Hf": 0.0, "Sc": 0.03, "Nd": 0.0}, "lowest_empty_state_shares": {"O": 0.42, "Si": 0.01, "Hf": 0.45, "Sc": 0.12, "Nd": 0.0}, "threshold_shift_V": 0.831, "largest_force_left_eV_per_angstrom": 0.406, "dopants": {"Nd": {"effective_coordination_number": 4.82, "oxygen_bond_angstrom": 2.367, "share_of_its_oxygens_on_Si": 0.2, "share_of_its_oxygens_on_Hf": 0.9}, "Sc": {"effective_coordination_number": 4.75, "oxygen_bond_angstrom": 2.094, "share_of_its_oxygens_on_Si": 0.5, "share_of_its_oxygens_on_Hf": 0.6}}, "Si_O_Si_bridges": 44, "oxygens_on_one_Si": 8, "O_O_bonds": 0}, "structure_from_the_learned_potentials": {"cell_angstrom": [10.5, 10.5, 28.0], "elements": "O Si O O O O O O Si Si O O O Si O O O Si O O Si O O O Si Si O Si Si Si Si O O O O O O Si Si O Si O Si O O O O O Si Si O O O Si O O O Si O O Si O Si O O Si Si O O O O O Hf O O O Hf O O O O O O O O O Hf O Hf O O O O O O O Hf O O O O O Hf O Hf O O O Hf O Hf Hf Hf O O O Hf O Hf Hf O O O Hf Hf O Hf O Hf O O Hf O O O Hf O Hf Hf Hf O Hf O O Sc O O Sc O Nd Nd O O O", "tags": "1100001100011111010100011011000110001000100101011100010010010101011010002121112222112222121221221112211112122222121211112112212221221111121221111111111111", "positions_angstrom": [[9.376, 3.891, 12.274], [0.788, 1.158, 9.491], [7.84, 9.416, 5.82], [8.157, 5.403, 7.61], [1.144, 0.239, 6.067], [3.814, 4.537, 5.808], [6.09, 9.125, 10.861], [6.697, 0.92, 9.869], [5.002, 1.686, 6.342], [2.759, 5.348, 6.77], [5.724, 2.92, 5.597], [3.785, 1.428, 11.813], [4.222, 10.437, 9.634], [3.329, 0.106, 10.984], [6.952, 4.546, 11.631], [5.68, 9.763, 13.681], [7.448, 3.324, 9.118], [8.49, 4.976, 11.467], [1.737, 1.59, 8.189], [1.266, 2.772, 18.528], [8.158, 5.497, 5.982], [0.932, 2.723, 5.869], [3.029, 6.828, 6.189], [9.146, 5.022, 9.984], [9.644, 7.817, 11.766], [9.995, 9.21, 8.872], [9.733, 8.524, 10.311], [10.281, 2.533, 12.087], [6.322, 9.556, 6.386], [4.019, 7.942, 6.804], [8.679, 4.283, 8.66], [5.103, 5.684, 10.225], [8.663, 6.499, 11.962], [1.177, 5.092, 6.669], [6.14, 9.698, 8.004], [0.122, 8.522, 5.824], [9.585, 1.223, 12.705], [4.744, 5.787, 8.666], [5.435, 4.437, 6.051], [9.903, 0.354, 8.922], [5.426, 4.376, 11.149], [5.652, 0.36, 5.726], [0.051, 3.935, 6.447], [4.446, 3.988, 12.384], [9.838, 3.474, 7.842], [5.193, 3.11, 10.166], [8.956, 8.503, 7.86], [1.776, 0.252, 10.482], [1.655, 2.23, 14.364], [6.212, 2.314, 9.217], [4.578, 7.365, 8.241], [5.369, 8.294, 5.972], [9.338, 4.465, 5.493], [5.297, 8.877, 12.313], [8.583, 6.984, 5.582], [2.973, 9.179, 6.714], [0.238, 2.324, 10.511], [1.333, 9.26, 6.671], [5.412, 1.902, 7.888], [1.048, 2.944, 13.041], [9.041, 8.372, 6.238], [3.727, 9.322, 11.951], [1.845, 1.586, 6.569], [8.883, 8.803, 12.855], [5.596, 4.886, 7.613], [4.344, 2.45, 12.958], [5.815, 10.082, 9.563], [3.397, 1.702, 6.16], [3.284, 2.276, 14.185], [3.217, 5.222, 8.353], [0.969, 8.95, 8.227], [6.674, 5.241, 5.352], [6.471, 7.815, 22.221], [1.706, 8.197, 17.696], [10.427, 6.076, 22.595], [3.74, 4.328, 17.113], [8.15, 9.572, 17.159], [9.234, 2.579, 18.992], [2.369, 9.572, 22.642], [5.174, 9.564, 22.591], [2.688, 4.317, 20.818], [10.468, 4.328, 20.631], [6.718, 9.618, 18.584], [4.013, 2.442, 18.921], [2.37, 6.067, 22.636], [7.944, 0.818, 20.83], [6.47, 0.816, 22.218], [7.616, 9.569, 22.648], [10.461, 4.32, 18.546], [10.475, 0.819, 20.634], [6.811, 0.974, 16.793], [10.42, 2.58, 22.585], [2.694, 0.817, 20.827], [2.043, 6.54, 15.436], [5.225, 7.809, 20.633], [7.946, 7.822, 20.837], [9.772, 10.203, 14.047], [9.242, 4.317, 16.942], [6.487, 6.156, 18.444], [5.217, 4.314, 20.625], [2.364, 2.572, 22.637], [4.198, 9.62, 18.977], [5.357, 0.774, 18.462], [9.625, 9.59, 18.872], [2.797, 2.377, 17.194], [10.476, 7.833, 20.642], [1.214, 5.816, 18.306], [7.94, 4.323, 20.825], [3.808, 6.066, 21.108], [7.611, 2.569, 22.636], [9.058, 6.072, 21.121], [1.22, 4.321, 22.214], [2.859, 6.256, 17.184], [5.223, 0.811, 20.63], [9.252, 7.755, 17.084], [5.173, 6.06, 22.587], [5.388, 7.937, 18.386], [9.308, 0.947, 17.007], [0.076, 7.655, 18.562], [7.909, 6.07, 16.954], [5.169, 2.567, 22.584], [9.229, 6.015, 18.991], [0.317, 8.757, 14.925], [1.226, 7.822, 22.225], [1.221, 0.821, 22.219], [4.057, 6.132, 18.993], [3.81, 9.568, 21.113], [7.616, 6.065, 22.646], [9.054, 2.572, 21.111], [4.277, 0.972, 16.609], [10.426, 9.58, 22.606], [3.804, 2.568, 21.107], [1.122, 0.699, 14.491], [6.519, 2.582, 18.791], [6.788, 8.015, 16.56], [7.909, 2.635, 17.378], [1.476, 3.015, 15.763], [6.466, 4.316, 22.213], [0.148, 0.955, 18.484], [9.062, 9.572, 21.125], [2.694, 7.82, 20.83], [5.33, 4.377, 18.447], [1.732, 0.552, 17.405], [6.71, 4.23, 16.856], [5.812, 0.722, 15.007], [5.744, 2.079, 13.667], [8.181, 6.388, 14.975], [7.155, 8.002, 14.31], [5.808, 7.473, 12.914], [0.12, 6.438, 14.369], [2.363, 9.322, 15.854], [8.07, 9.905, 15.096], [4.162, 7.743, 16.837], [0.547, 7.362, 12.362]]}, "structure_after_r2SCAN": {"cell_angstrom": [10.5, 10.5, 28.0], "elements": "O Si O O O O O O Si Si O O O Si O O O Si O O Si O O O Si Si O Si Si Si Si O O O O O O Si Si O Si O Si O O O O O Si Si O O O Si O O O Si O O Si O Si O O Si Si O O O O O Hf O O O Hf O O O O O O O O O Hf O Hf O O O O O O O Hf O O O O O Hf O Hf O O O Hf O Hf Hf Hf O O O Hf O Hf Hf O O O Hf Hf O Hf O Hf O O Hf O O O Hf O Hf Hf Hf O Hf O O Sc O O Sc O Nd Nd O O O", "tags": "1100001100011111010100011011000110001000100101011100010010010101011010002121112222112222121221221112211112122222121211112112212221221111121221111111111111", "positions_angstrom": [[9.41, 3.973, 12.258], [0.776, 1.171, 9.474], [7.84, 9.416, 5.82], [8.157, 5.403, 7.61], [1.144, 0.239, 6.067], [3.814, 4.537, 5.808], [6.048, 9.08, 10.777], [6.707, 0.91, 9.866], [5.002, 1.686, 6.342], [2.759, 5.348, 6.77], [5.724, 2.92, 5.597], [3.706, 1.365, 11.9], [4.214, 10.504, 9.637], [3.288, 0.087, 10.97], [6.958, 4.505, 11.649], [5.519, 9.589, 13.539], [7.448, 3.324, 9.118], [8.466, 5.017, 11.46], [1.737, 1.59, 8.189], [1.849, 2.541, 18.059], [8.158, 5.497, 5.982], [0.932, 2.723, 5.869], [3.029, 6.828, 6.189], [9.133, 5.035, 9.98], [9.74, 7.675, 11.619], [9.995, 9.21, 8.872], [9.763, 8.502, 10.26], [10.354, 2.658, 12.024], [6.322, 9.556, 6.386], [4.019, 7.942, 6.804], [8.679, 4.283, 8.66], [5.122, 5.663, 10.213], [8.471, 6.608, 11.809], [1.177, 5.092, 6.669], [6.14, 9.698, 8.004], [0.122, 8.522, 5.824], [9.711, 1.347, 12.718], [4.744, 5.787, 8.666], [5.435, 4.437, 6.051], [9.903, 0.354, 8.922], [5.438, 4.369, 11.146], [5.652, 0.36, 5.726], [0.051, 3.935, 6.447], [4.445, 3.98, 12.365], [9.838, 3.474, 7.842], [5.207, 3.076, 10.192], [8.956, 8.503, 7.86], [1.738, 0.255, 10.477], [1.773, 2.362, 14.169], [6.219, 2.305, 9.216], [4.578, 7.365, 8.241], [5.369, 8.294, 5.972], [9.338, 4.465, 5.493], [5.219, 8.72, 12.165], [8.583, 6.984, 5.582], [2.973, 9.179, 6.714], [0.239, 2.377, 10.451], [1.333, 9.26, 6.671], [5.412, 1.902, 7.888], [1.186, 3.124, 12.875], [9.041, 8.372, 6.238], [3.641, 9.208, 11.837], [1.845, 1.586, 6.569], [9.283, 8.719, 12.784], [5.596, 4.886, 7.613], [4.425, 2.432, 12.905], [5.794, 10.101, 9.537], [3.397, 1.702, 6.16], [3.433, 2.441, 14.233], [3.217, 5.222, 8.353], [0.969, 8.95, 8.227], [6.674, 5.241, 5.352], [6.992, 7.683, 21.532], [2.26, 8.06, 17.033], [10.949, 5.944, 21.906], [4.218, 4.217, 16.456], [8.57, 9.377, 16.63], [9.777, 2.36, 18.23], [2.891, 9.44, 21.953], [5.696, 9.432, 21.902], [3.209, 4.185, 20.129], [10.99, 4.196, 19.942], [7.214, 9.468, 18.081], [4.542, 2.326, 18.244], [2.891, 5.934, 21.947], [8.465, 0.686, 20.142], [6.991, 0.683, 21.529], [8.137, 9.436, 21.959], [11.072, 4.094, 17.782], [10.996, 0.687, 19.946], [7.378, 0.832, 16.369], [10.941, 2.447, 21.896], [3.215, 0.685, 20.138], [2.689, 6.592, 14.687], [5.746, 7.677, 19.944], [8.468, 7.69, 20.148], [10.126, 10.298, 13.961], [9.686, 4.19, 16.316], [6.986, 5.972, 17.927], [5.738, 4.182, 19.936], [2.885, 2.439, 21.948], [4.691, 9.495, 18.31], [5.879, 0.639, 17.862], [10.13, 9.454, 18.193], [3.335, 2.274, 16.573], [10.998, 7.701, 19.953], [1.674, 5.668, 17.405], [8.462, 4.191, 20.136], [4.329, 5.934, 20.419], [8.132, 2.436, 21.948], [9.58, 5.94, 20.432], [1.741, 4.188, 21.526], [3.398, 6.187, 16.433], [5.744, 0.679, 19.941], [9.831, 7.595, 16.366], [5.694, 5.928, 21.898], [5.876, 7.787, 17.775], [9.927, 0.627, 16.094], [0.629, 7.501, 17.872], [8.407, 5.9, 16.462], [5.69, 2.435, 21.895], [9.786, 5.857, 18.305], [0.892, 8.838, 14.448], [1.747, 7.69, 21.536], [1.742, 0.689, 21.53], [4.527, 6.038, 18.296], [4.331, 9.436, 20.424], [8.137, 5.933, 21.957], [9.575, 2.44, 20.422], [4.831, 0.816, 16.024], [10.947, 9.448, 21.917], [4.326, 2.436, 20.418], [1.458, 0.796, 14.097], [7.046, 2.538, 18.201], [7.303, 7.798, 16.149], [8.361, 2.56, 16.746], [1.532, 3.048, 15.625], [6.987, 4.184, 21.524], [0.688, 0.783, 17.755], [9.584, 9.44, 20.436], [3.216, 7.688, 20.141], [5.806, 4.26, 17.795], [2.308, 0.424, 16.746], [7.158, 4.111, 16.218], [6.355, 0.529, 14.561], [5.882, 1.997, 13.39], [8.544, 6.228, 14.485], [7.494, 7.77, 13.793], [5.815, 7.324, 12.686], [0.52, 6.594, 14.163], [3.035, 9.262, 15.214], [8.17, 9.759, 14.63], [4.707, 7.69, 16.166], [0.572, 6.893, 11.97]]}, "notes_on_the_results": {"known_limit": "Where our DFT code holds a lanthanide's 4f shell in the core, it uses pslibrary's PAW files with an added f projector. That projector was set by agreement with VASP, so a repeat in VASP isn't wholly independent. "}, "run_times": ["melt and quench of 2 cells with the learned potential PET-MAD, 64 runs (154 atoms): 2,997 to 4,966 s each on 4 vCPUs (AMD EPYC, Intel Xeon).", "r²SCAN relaxation in our DFT code, 128 runs (154 atoms): 98 to 805 s each on 16 vCPUs (AMD EPYC, Intel Xeon).", "HSE06 single point in our DFT code, 4 runs (154 atoms): 372 to 585 s each on 16 vCPUs (AMD EPYC)."]}